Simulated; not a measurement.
{"formula": "Ga7AlSb8", "space_group": "F-43m", "property": "band gap's change with temperature", "method": {"name": "the non-adiabatic theory of Allen, Heine and Cardona, with r²SCAN's electrons and harmonic phonons from displaced atoms in a supercell, and a learned potential's thermal expansion", "program": "VASP 6.6.1, with our DFT code for the Born charges, the electronic permittivity and the expansion's effect on the gap; UPET 0.3.1 for the learned potentials; phonopy 4.13.0 to test the phonons; and our own scripts for the force constants, the longest polar waves, Fröhlich's estimate and the expansion", "known_error": "In our tests on tetrahedral group IV, III–V and II–VI semiconductors, 12 slopes near 300 K were typically 12% off measurement, mostly too gentle, and 15 zero-point shifts 40% off (most against the values in Miglio et al., arXiv:2011.12765), mostly too large in size, but other crystals may err far more: in LiH the method missed nearly all of the gap's measured fall from 0 to 300 K."}, "notes": ["Each shift, and each change of the cell, is from the static crystal, whose atoms are at rest. A band edge's shift is positive upward in energy. The edges' wave vectors are the ground state's, and a real or warm crystal may order its valleys otherwise. Excitons, spin–orbit coupling and the phonons' anharmonicity are left out.", "The thermal expansion is by the quasi-harmonic approximation to first order, in the learned potential PET-OMAD, on a structure that the potential relaxed and DFT didn't. Its strains are put on the cell that is given, and DFT gives their effect on the gap.", "Such potentials' expansions are typically 10 to 20% off measurement, and sometimes far more.", "The phonons were calculated in one supercell, of 64 atoms and with one wave vector for its electrons, and interpolated to a mesh of 10×10×10, with a correction for longer polar waves.", "With Sb, spin–orbit coupling can change an edge and its shift.", "The vibrations are calculated without rVV10, in the cell that was relaxed with it.", "Fröhlich's binding, αħω, is what the field of the polar phonons alone would give a carrier at its band edge, and is only for comparison. Its mass is the square of the mean of √m over directions and over the edge's bands, a polar phonon's energy from the edge.", "The gap at 300 K is the ground state's gap without spin–orbit coupling plus the shift, so it has that gap's error.", "The remaining notes are on the crystal's structure and ground state.", "Without spin–orbit coupling, a narrow gap in r²SCAN+rVV10 of a compound of Sb, Te, Hg or Tl can be too wide as well as too narrow.", "With spin–orbit coupling a gap in r²SCAN+rVV10 is usually too narrow, so it needn't be nearer the real one than the gap without."], "structure": {"cell": {"a": 12.222}, "sites": [["Ga", "4a", 0, 0, 0], ["Ga", "24g", 0.0002, 0.25, 0.25], ["Al", "4b", 0.5, 0.5, 0.5], ["Sb", "16e", 0.3746, 0.3746, 0.3746], ["Sb", "16e", 0.875, 0.875, 0.875]], "relaxed_in": "r²SCAN+rVV10", "starting_structure": "an ordered model of a disordered alloy, made by putting other elements into a structure from the Materials Project or the Crystallography Open Database and relaxing it with the learned potential PET-OMat"}, "values": {"slope_at_300_K_meV_per_K": -0.33, "zero_point_shift_meV": -45, "shift_at_300_K_meV": -113, "change_from_0_to_300_K_meV": -68, "band_gap_at_300_K_in_r²SCAN+rVV10_eV": 0.47, "by_vibrations_at_a_fixed_lattice": {"slope_at_300_K_meV_per_K": -0.21, "zero_point_shift_meV": -21, "shift_at_300_K_meV": -71}, "by_thermal_expansion": {"slope_at_300_K_meV_per_K": -0.11, "zero_point_shift_meV": -24, "shift_at_300_K_meV": -42}, "valence_edge_at_a_fixed_lattice": {"slope_at_300_K_meV_per_K": 0.14, "zero_point_shift_meV": 14, "shift_at_300_K_meV": 45}, "conduction_edge_at_a_fixed_lattice": {"slope_at_300_K_meV_per_K": -0.08, "zero_point_shift_meV": -7, "shift_at_300_K_meV": -26}, "frohlich_coupling": {"hole": 0.057, "electron": 0.02}, "frohlich_binding_meV": {"hole": 2, "electron": 1}, "frohlich_mass_m_e": {"hole": 0.28, "electron": 0.036}, "mean_electronic_permittivity": 14.4, "mean_static_permittivity": 15.5, "mean_polar_phonon_meV": 30, "mean_phonon_meV": 19, "rms_displacement_along_one_axis_pm": {"Al": {"0 K": 5.4, "300 K": 10.3}, "Ga": {"0 K": 4.5, "300 K": 10.4}, "Sb": {"0 K": 3.8, "300 K": 9.6}}, "volume_change_in_a_learned_potential_percent": {"0 K": 0.36, "300 K": 0.63}}, "ground_state": {"method": "r²SCAN+rVV10", "program": "our DFT code", "energy_above_hull_meV_per_atom": 1, "band_gap_eV": 0.58, "band_gap_with_spin_orbit_eV": 0.37, "magnetic_order": "none"}, "notes_on_the_results": {"notes": ["A second learned potential, PET-MAD, gives its own expansion, likewise of a structure that it relaxed, which moves the gap by −25 meV at 0 K and −51 meV at 300 K, with a slope of −0.143 meV/K.", "Halving that mesh moves the shifts at 0 and 300 K by 3 and 1 meV, and the slope by 0.01 meV/K.", "In VASP's runs for the vibrations, the gap between the wave vectors of the ground state's edges is 0.57 eV before any shift."]}, "run_times": {"this_property": ["Our DFT code, r²SCAN single point (16 atoms, 5×5×5 k-mesh): 17 s on 4 vCPUs (AMD EPYC).", "Our DFT code, r²SCAN DFPT permittivity and Born charges with their ground state (16 atoms, 5×5×5 k-mesh, 5×5×5 k-mesh for the density and further k-points of its own for the field's response): 93 s on 16 vCPUs (AMD EPYC).", "The learned potential PET-OMAD, relaxation, and quasi-harmonic phonons in supercells (16-atom unit cell): 42 s on 4 vCPUs (Intel Xeon).", "Our DFT code, r²SCAN+rVV10 single point, 7 runs (16 atoms, 5×5×5 k-mesh): 17 to 20 s each on 4 vCPUs (AMD EPYC), summing to 2.1 min.", "Our DFT code, r²SCAN+rVV10 single point with band energies, 7 runs (16 atoms, 4×4×4 k-mesh, bands at 8 k-points): 13 to 18 s each on 4 vCPUs (AMD EPYC), summing to 1.8 min.", "The learned potential PET-MAD, relaxation, and quasi-harmonic phonons in supercells (16-atom unit cell): 2.3 min on 4 vCPUs (AMD EPYC)."]}}